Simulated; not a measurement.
{"series": "A molecule breaks one of a surface atom's bonds (the etchant: HX; the proton's relay: none; the surface: Ge(111), with one H on each top Ge atom; the site: 1; the bond: to *Ge (a back bond); the atom's end groups: H₂X; the atom's bonds to the solid: 1; the added atom: Ge)", "what_changes": "the halogen X", "about": "These values are gathered from the members' own records, and the series may have further members that aren't given here. A pair of members is compared in the methods that have both. The methods disagree on it if two put it in opposite orders, each by more than any stated margin, and it's otherwise too close to tell if one is within that margin. Signs are counted likewise. A percentage is null where the mean size is within the margin. Agreement between methods doesn't show that they're right.", "quantities": [{"quantity": "the barrier from the lowest earlier minimum on the surface to the saddle, in eV", "methods_and_checks": ["Plane-wave PAW DFT on slabs in VASP 6.6.1, with no zero-point terms. A learned potential proposed the structures, r²SCAN+rVV10 converged them, and any other method is a single point on those. Where 17 saddles from the same search were set against experiments, mostly for small molecules on silicon and metals, r²SCAN+rVV10's energy from the gas was off by 0.38 eV on average (70% of their mean size), and too low in 16. Against seven measured activation energies of eliminations from silanes, halodisilanes and germanes in the gas, r²SCAN+rVV10 with zero-point terms was off by 0.18 eV on average (8%), and missed our mark on the changes between like reactions (0.28 eV off, or about 100% of their mean size). On those molecules ωB97M-V (7%) and CCSD(T) (5%) met our marks. The highest step of one atom's removal didn't predict the measured activation energies of eight whole etches of Si and SiO₂, and missed our mark. Three of those, all by halogens or their atoms, had a stage for which no path to a stable product was found, and the other five were off by 0.8 eV on average (about 80%). These checks, and any counts of repeated searches, are from calculations in our DFT code, another code. The quickest 26 of 28 steps that were searched afresh in both codes had the same sort of outcome, though in one a search found only a part of the path. Their r²SCAN+rVV10 barriers and other energies differed by a mean 0.018 eV (under 2%), and by at most 0.05 eV but for two reaction energies (0.13 and 0.28 eV), whose searches probably found different products. The other 2 weren't compared. RPBE has no dispersion term, so can put a state that dispersion binds, as it does a large adsorbed molecule, far too high. The methods' agreement is therefore also counted without it. A value “on a cluster” is a hybrid's on the slab, corrected to the named method on a cluster that is cut from it, and so isn't independent of that hybrid's."], "members": [{"member": "F", "r²SCAN+rVV10": 1.73, "CCSD(T) on a cluster": 2.13, "HSE06-D3(BJ)": 1.93, "rev-vdW-DF2": 1.64, "RPBE": 1.77, "ωB97M-V on a cluster": 1.98}, {"member": "Cl", "r²SCAN+rVV10": 1.71, "CCSD(T) on a cluster": 2.01, "HSE06-D3(BJ)": 1.83, "rev-vdW-DF2": 1.6, "RPBE": 1.9, "ωB97M-V on a cluster": 1.91}], "agreement": {"margin": 0.03, "all methods but CCSD(T) on a cluster and RPBE and ωB97M-V on a cluster": {"on_each_member's_sign": {"agree": 2, "disagree": 0}, "on_each_pair's_order": {"agree": 0, "disagree": 0, "too_close_to_tell": 1}}, "all methods": {"on_each_member's_sign": {"agree": 2, "disagree": 0}, "on_each_pair's_order": {"agree": 0, "disagree": 1}}, "HSE06-D3(BJ) against r²SCAN+rVV10": {"on_each_member's_sign": {"agree": 2, "disagree": 0}, "on_each_pair's_order": {"agree": 0, "disagree": 0, "too_close_to_tell": 1}, "mean_difference": 0.16, "mean_absolute_difference_as_percent_of_the_mean_size": 9.3, "mean_absolute_difference_in_changes_between_members_as_percent_of_their_mean_size": null}, "rev-vdW-DF2 against r²SCAN+rVV10": {"on_each_member's_sign": {"agree": 2, "disagree": 0}, "on_each_pair's_order": {"agree": 0, "disagree": 0, "too_close_to_tell": 1}, "mean_difference": -0.1, "mean_absolute_difference_as_percent_of_the_mean_size": 5.8, "mean_absolute_difference_in_changes_between_members_as_percent_of_their_mean_size": null}, "CCSD(T) on a cluster against r²SCAN+rVV10": {"on_each_member's_sign": {"agree": 2, "disagree": 0}, "on_each_pair's_order": {"agree": 0, "disagree": 0, "too_close_to_tell": 1}, "mean_difference": 0.35, "mean_absolute_difference_as_percent_of_the_mean_size": 20.3, "mean_absolute_difference_in_changes_between_members_as_percent_of_their_mean_size": null}, "RPBE against r²SCAN+rVV10": {"on_each_member's_sign": {"agree": 2, "disagree": 0}, "on_each_pair's_order": {"agree": 0, "disagree": 0, "too_close_to_tell": 1}, "mean_difference": 0.115, "mean_absolute_difference_as_percent_of_the_mean_size": 6.7, "mean_absolute_difference_in_changes_between_members_as_percent_of_their_mean_size": null}, "ωB97M-V on a cluster against r²SCAN+rVV10": {"on_each_member's_sign": {"agree": 2, "disagree": 0}, "on_each_pair's_order": {"agree": 0, "disagree": 0, "too_close_to_tell": 1}, "mean_difference": 0.225, "mean_absolute_difference_as_percent_of_the_mean_size": 13.1, "mean_absolute_difference_in_changes_between_members_as_percent_of_their_mean_size": null}}}, {"quantity": "the largest rise on the whole way from the reactants to the products, any desorption included, in eV", "methods_and_checks": ["Plane-wave PAW DFT on slabs in VASP 6.6.1, with no zero-point terms. A learned potential proposed the structures, r²SCAN+rVV10 converged them, and any other method is a single point on those. Where 17 saddles from the same search were set against experiments, mostly for small molecules on silicon and metals, r²SCAN+rVV10's energy from the gas was off by 0.38 eV on average (70% of their mean size), and too low in 16. Against seven measured activation energies of eliminations from silanes, halodisilanes and germanes in the gas, r²SCAN+rVV10 with zero-point terms was off by 0.18 eV on average (8%), and missed our mark on the changes between like reactions (0.28 eV off, or about 100% of their mean size). On those molecules ωB97M-V (7%) and CCSD(T) (5%) met our marks. The highest step of one atom's removal didn't predict the measured activation energies of eight whole etches of Si and SiO₂, and missed our mark. Three of those, all by halogens or their atoms, had a stage for which no path to a stable product was found, and the other five were off by 0.8 eV on average (about 80%). These checks, and any counts of repeated searches, are from calculations in our DFT code, another code. The quickest 26 of 28 steps that were searched afresh in both codes had the same sort of outcome, though in one a search found only a part of the path. Their r²SCAN+rVV10 barriers and other energies differed by a mean 0.018 eV (under 2%), and by at most 0.05 eV but for two reaction energies (0.13 and 0.28 eV), whose searches probably found different products. The other 2 weren't compared. RPBE has no dispersion term, so can put a state that dispersion binds, as it does a large adsorbed molecule, far too high. The methods' agreement is therefore also counted without it. A value “on a cluster” is a hybrid's on the slab, corrected to the named method on a cluster that is cut from it, and so isn't independent of that hybrid's."], "members": [{"member": "F", "r²SCAN+rVV10": 1.73, "CCSD(T) on a cluster": 2.13, "HSE06-D3(BJ)": 1.93, "rev-vdW-DF2": 1.64, "RPBE": 1.77, "ωB97M-V on a cluster": 1.98}, {"member": "Cl", "r²SCAN+rVV10": 1.71, "CCSD(T) on a cluster": 2.01, "HSE06-D3(BJ)": 1.83, "rev-vdW-DF2": 1.6, "RPBE": 1.9, "ωB97M-V on a cluster": 1.91}], "agreement": {"margin": 0.03, "all methods but CCSD(T) on a cluster and RPBE and ωB97M-V on a cluster": {"on_each_member's_sign": {"agree": 2, "disagree": 0}, "on_each_pair's_order": {"agree": 0, "disagree": 0, "too_close_to_tell": 1}}, "all methods": {"on_each_member's_sign": {"agree": 2, "disagree": 0}, "on_each_pair's_order": {"agree": 0, "disagree": 1}}, "HSE06-D3(BJ) against r²SCAN+rVV10": {"on_each_member's_sign": {"agree": 2, "disagree": 0}, "on_each_pair's_order": {"agree": 0, "disagree": 0, "too_close_to_tell": 1}, "mean_difference": 0.16, "mean_absolute_difference_as_percent_of_the_mean_size": 9.3, "mean_absolute_difference_in_changes_between_members_as_percent_of_their_mean_size": null}, "rev-vdW-DF2 against r²SCAN+rVV10": {"on_each_member's_sign": {"agree": 2, "disagree": 0}, "on_each_pair's_order": {"agree": 0, "disagree": 0, "too_close_to_tell": 1}, "mean_difference": -0.1, "mean_absolute_difference_as_percent_of_the_mean_size": 5.8, "mean_absolute_difference_in_changes_between_members_as_percent_of_their_mean_size": null}, "CCSD(T) on a cluster against r²SCAN+rVV10": {"on_each_member's_sign": {"agree": 2, "disagree": 0}, "on_each_pair's_order": {"agree": 0, "disagree": 0, "too_close_to_tell": 1}, "mean_difference": 0.35, "mean_absolute_difference_as_percent_of_the_mean_size": 20.3, "mean_absolute_difference_in_changes_between_members_as_percent_of_their_mean_size": null}, "RPBE against r²SCAN+rVV10": {"on_each_member's_sign": {"agree": 2, "disagree": 0}, "on_each_pair's_order": {"agree": 0, "disagree": 0, "too_close_to_tell": 1}, "mean_difference": 0.115, "mean_absolute_difference_as_percent_of_the_mean_size": 6.7, "mean_absolute_difference_in_changes_between_members_as_percent_of_their_mean_size": null}, "ωB97M-V on a cluster against r²SCAN+rVV10": {"on_each_member's_sign": {"agree": 2, "disagree": 0}, "on_each_pair's_order": {"agree": 0, "disagree": 0, "too_close_to_tell": 1}, "mean_difference": 0.225, "mean_absolute_difference_as_percent_of_the_mean_size": 13.1, "mean_absolute_difference_in_changes_between_members_as_percent_of_their_mean_size": null}}}, {"quantity": "the saddle's energy from the gas, in eV", "methods_and_checks": ["Plane-wave PAW DFT on slabs in VASP 6.6.1, with no zero-point terms. A learned potential proposed the structures, r²SCAN+rVV10 converged them, and any other method is a single point on those. Where 17 saddles from the same search were set against experiments, mostly for small molecules on silicon and metals, r²SCAN+rVV10's energy from the gas was off by 0.38 eV on average (70% of their mean size), and too low in 16. Against seven measured activation energies of eliminations from silanes, halodisilanes and germanes in the gas, r²SCAN+rVV10 with zero-point terms was off by 0.18 eV on average (8%), and missed our mark on the changes between like reactions (0.28 eV off, or about 100% of their mean size). On those molecules ωB97M-V (7%) and CCSD(T) (5%) met our marks. The highest step of one atom's removal didn't predict the measured activation energies of eight whole etches of Si and SiO₂, and missed our mark. Three of those, all by halogens or their atoms, had a stage for which no path to a stable product was found, and the other five were off by 0.8 eV on average (about 80%). These checks, and any counts of repeated searches, are from calculations in our DFT code, another code. The quickest 26 of 28 steps that were searched afresh in both codes had the same sort of outcome, though in one a search found only a part of the path. Their r²SCAN+rVV10 barriers and other energies differed by a mean 0.018 eV (under 2%), and by at most 0.05 eV but for two reaction energies (0.13 and 0.28 eV), whose searches probably found different products. The other 2 weren't compared. RPBE has no dispersion term, so can put a state that dispersion binds, as it does a large adsorbed molecule, far too high. The methods' agreement is therefore also counted without it. A value “on a cluster” is a hybrid's on the slab, corrected to the named method on a cluster that is cut from it, and so isn't independent of that hybrid's."], "members": [{"member": "F", "r²SCAN+rVV10": 1.29, "CCSD(T) on a cluster": 1.78, "HSE06-D3(BJ)": 1.55, "rev-vdW-DF2": 1.26, "RPBE": 1.63, "ωB97M-V on a cluster": 1.61}, {"member": "Cl", "r²SCAN+rVV10": 1.46, "CCSD(T) on a cluster": 1.79, "HSE06-D3(BJ)": 1.56, "rev-vdW-DF2": 1.35, "RPBE": 1.9, "ωB97M-V on a cluster": 1.67}], "agreement": {"margin": 0.03, "all methods but CCSD(T) on a cluster and RPBE and ωB97M-V on a cluster": {"on_each_member's_sign": {"agree": 2, "disagree": 0}, "on_each_pair's_order": {"agree": 0, "disagree": 0, "too_close_to_tell": 1}}, "all methods": {"on_each_member's_sign": {"agree": 2, "disagree": 0}, "on_each_pair's_order": {"agree": 0, "disagree": 0, "too_close_to_tell": 1}}, "HSE06-D3(BJ) against r²SCAN+rVV10": {"on_each_member's_sign": {"agree": 2, "disagree": 0}, "on_each_pair's_order": {"agree": 0, "disagree": 0, "too_close_to_tell": 1}, "mean_difference": 0.18, "mean_absolute_difference_as_percent_of_the_mean_size": 13.1, "mean_absolute_difference_in_changes_between_members_as_percent_of_their_mean_size": 94.1}, "rev-vdW-DF2 against r²SCAN+rVV10": {"on_each_member's_sign": {"agree": 2, "disagree": 0}, "on_each_pair's_order": {"agree": 1, "disagree": 0}, "mean_difference": -0.07, "mean_absolute_difference_as_percent_of_the_mean_size": 5.1, "mean_absolute_difference_in_changes_between_members_as_percent_of_their_mean_size": 47.1}, "CCSD(T) on a cluster against r²SCAN+rVV10": {"on_each_member's_sign": {"agree": 2, "disagree": 0}, "on_each_pair's_order": {"agree": 0, "disagree": 0, "too_close_to_tell": 1}, "mean_difference": 0.41, "mean_absolute_difference_as_percent_of_the_mean_size": 29.8, "mean_absolute_difference_in_changes_between_members_as_percent_of_their_mean_size": 94.1}, "RPBE against r²SCAN+rVV10": {"on_each_member's_sign": {"agree": 2, "disagree": 0}, "on_each_pair's_order": {"agree": 1, "disagree": 0}, "mean_difference": 0.39, "mean_absolute_difference_as_percent_of_the_mean_size": 28.4, "mean_absolute_difference_in_changes_between_members_as_percent_of_their_mean_size": 58.8}, "ωB97M-V on a cluster against r²SCAN+rVV10": {"on_each_member's_sign": {"agree": 2, "disagree": 0}, "on_each_pair's_order": {"agree": 1, "disagree": 0}, "mean_difference": 0.265, "mean_absolute_difference_as_percent_of_the_mean_size": 19.3, "mean_absolute_difference_in_changes_between_members_as_percent_of_their_mean_size": 64.7}}}, {"quantity": "the adsorption energy, in eV", "methods_and_checks": ["Plane-wave PAW DFT on slabs in VASP 6.6.1, with no zero-point terms. A learned potential proposed the structures, r²SCAN+rVV10 converged them, and any other method is a single point on those. Where 17 saddles from the same search were set against experiments, mostly for small molecules on silicon and metals, r²SCAN+rVV10's energy from the gas was off by 0.38 eV on average (70% of their mean size), and too low in 16. Against seven measured activation energies of eliminations from silanes, halodisilanes and germanes in the gas, r²SCAN+rVV10 with zero-point terms was off by 0.18 eV on average (8%), and missed our mark on the changes between like reactions (0.28 eV off, or about 100% of their mean size). On those molecules ωB97M-V (7%) and CCSD(T) (5%) met our marks. The highest step of one atom's removal didn't predict the measured activation energies of eight whole etches of Si and SiO₂, and missed our mark. Three of those, all by halogens or their atoms, had a stage for which no path to a stable product was found, and the other five were off by 0.8 eV on average (about 80%). These checks, and any counts of repeated searches, are from calculations in our DFT code, another code. The quickest 26 of 28 steps that were searched afresh in both codes had the same sort of outcome, though in one a search found only a part of the path. Their r²SCAN+rVV10 barriers and other energies differed by a mean 0.018 eV (under 2%), and by at most 0.05 eV but for two reaction energies (0.13 and 0.28 eV), whose searches probably found different products. The other 2 weren't compared. RPBE has no dispersion term, so can put a state that dispersion binds, as it does a large adsorbed molecule, far too high. The methods' agreement is therefore also counted without it. A value “on a cluster” is a hybrid's on the slab, corrected to the named method on a cluster that is cut from it, and so isn't independent of that hybrid's."], "members": [{"member": "F", "r²SCAN+rVV10": -0.44, "CCSD(T) on a cluster": -0.35, "HSE06-D3(BJ)": -0.38, "rev-vdW-DF2": -0.39, "RPBE": -0.14, "ωB97M-V on a cluster": -0.37}, {"member": "Cl", "r²SCAN+rVV10": -0.25, "CCSD(T) on a cluster": -0.22, "HSE06-D3(BJ)": -0.27, "rev-vdW-DF2": -0.25, "RPBE": 0.0, "ωB97M-V on a cluster": -0.23}], "agreement": {"margin": 0.03, "all methods but CCSD(T) on a cluster and RPBE and ωB97M-V on a cluster": {"on_each_member's_sign": {"agree": 2, "disagree": 0}, "on_each_pair's_order": {"agree": 1, "disagree": 0}}, "all methods": {"on_each_member's_sign": {"agree": 1, "disagree": 0, "too_close_to_tell": 1}, "on_each_pair's_order": {"agree": 1, "disagree": 0}}, "HSE06-D3(BJ) against r²SCAN+rVV10": {"on_each_member's_sign": {"agree": 2, "disagree": 0}, "on_each_pair's_order": {"agree": 1, "disagree": 0}, "mean_difference": 0.02, "mean_absolute_difference_as_percent_of_the_mean_size": 11.6, "mean_absolute_difference_in_changes_between_members_as_percent_of_their_mean_size": 42.1}, "rev-vdW-DF2 against r²SCAN+rVV10": {"on_each_member's_sign": {"agree": 2, "disagree": 0}, "on_each_pair's_order": {"agree": 1, "disagree": 0}, "mean_difference": 0.025, "mean_absolute_difference_as_percent_of_the_mean_size": 7.2, "mean_absolute_difference_in_changes_between_members_as_percent_of_their_mean_size": 26.3}, "CCSD(T) on a cluster against r²SCAN+rVV10": {"on_each_member's_sign": {"agree": 2, "disagree": 0}, "on_each_pair's_order": {"agree": 1, "disagree": 0}, "mean_difference": 0.06, "mean_absolute_difference_as_percent_of_the_mean_size": 17.4, "mean_absolute_difference_in_changes_between_members_as_percent_of_their_mean_size": 31.6}, "RPBE against r²SCAN+rVV10": {"on_each_member's_sign": {"agree": 1, "disagree": 0, "too_close_to_tell": 1}, "on_each_pair's_order": {"agree": 1, "disagree": 0}, "mean_difference": 0.275, "mean_absolute_difference_as_percent_of_the_mean_size": 79.7, "mean_absolute_difference_in_changes_between_members_as_percent_of_their_mean_size": 26.3}, "ωB97M-V on a cluster against r²SCAN+rVV10": {"on_each_member's_sign": {"agree": 2, "disagree": 0}, "on_each_pair's_order": {"agree": 1, "disagree": 0}, "mean_difference": 0.045, "mean_absolute_difference_as_percent_of_the_mean_size": 13.0, "mean_absolute_difference_in_changes_between_members_as_percent_of_their_mean_size": 26.3}}}, {"quantity": "the reaction energy, in eV", "methods_and_checks": ["Plane-wave PAW DFT on slabs in VASP 6.6.1, with no zero-point terms. A learned potential proposed the structures, r²SCAN+rVV10 converged them, and any other method is a single point on those. Where 17 saddles from the same search were set against experiments, mostly for small molecules on silicon and metals, r²SCAN+rVV10's energy from the gas was off by 0.38 eV on average (70% of their mean size), and too low in 16. Against seven measured activation energies of eliminations from silanes, halodisilanes and germanes in the gas, r²SCAN+rVV10 with zero-point terms was off by 0.18 eV on average (8%), and missed our mark on the changes between like reactions (0.28 eV off, or about 100% of their mean size). On those molecules ωB97M-V (7%) and CCSD(T) (5%) met our marks. The highest step of one atom's removal didn't predict the measured activation energies of eight whole etches of Si and SiO₂, and missed our mark. Three of those, all by halogens or their atoms, had a stage for which no path to a stable product was found, and the other five were off by 0.8 eV on average (about 80%). These checks, and any counts of repeated searches, are from calculations in our DFT code, another code. The quickest 26 of 28 steps that were searched afresh in both codes had the same sort of outcome, though in one a search found only a part of the path. Their r²SCAN+rVV10 barriers and other energies differed by a mean 0.018 eV (under 2%), and by at most 0.05 eV but for two reaction energies (0.13 and 0.28 eV), whose searches probably found different products. The other 2 weren't compared. RPBE has no dispersion term, so can put a state that dispersion binds, as it does a large adsorbed molecule, far too high. The methods' agreement is therefore also counted without it. A value “on a cluster” is a hybrid's on the slab, corrected to the named method on a cluster that is cut from it, and so isn't independent of that hybrid's."], "members": [{"member": "F", "r²SCAN+rVV10": -0.04, "CCSD(T) on a cluster": 0.03, "HSE06-D3(BJ)": 0.15, "rev-vdW-DF2": 0.0, "RPBE": -0.27, "ωB97M-V on a cluster": 0.0}, {"member": "Cl", "r²SCAN+rVV10": -0.03, "CCSD(T) on a cluster": 0.12, "HSE06-D3(BJ)": 0.17, "rev-vdW-DF2": 0.03, "RPBE": -0.31, "ωB97M-V on a cluster": 0.07}], "agreement": {"margin": 0.03, "all methods but CCSD(T) on a cluster and RPBE and ωB97M-V on a cluster": {"on_each_member's_sign": {"agree": 0, "disagree": 1, "too_close_to_tell": 1}, "on_each_pair's_order": {"agree": 0, "disagree": 0, "too_close_to_tell": 1}}, "all methods": {"on_each_member's_sign": {"agree": 0, "disagree": 2}, "on_each_pair's_order": {"agree": 0, "disagree": 1}}, "HSE06-D3(BJ) against r²SCAN+rVV10": {"on_each_member's_sign": {"agree": 0, "disagree": 1, "too_close_to_tell": 1}, "on_each_pair's_order": {"agree": 0, "disagree": 0, "too_close_to_tell": 1}, "mean_difference": 0.195, "mean_absolute_difference_as_percent_of_the_mean_size": 557.1, "mean_absolute_difference_in_changes_between_members_as_percent_of_their_mean_size": null}, "rev-vdW-DF2 against r²SCAN+rVV10": {"on_each_member's_sign": {"agree": 0, "disagree": 0, "too_close_to_tell": 2}, "on_each_pair's_order": {"agree": 0, "disagree": 0, "too_close_to_tell": 1}, "mean_difference": 0.05, "mean_absolute_difference_as_percent_of_the_mean_size": 142.9, "mean_absolute_difference_in_changes_between_members_as_percent_of_their_mean_size": null}, "CCSD(T) on a cluster against r²SCAN+rVV10": {"on_each_member's_sign": {"agree": 0, "disagree": 0, "too_close_to_tell": 2}, "on_each_pair's_order": {"agree": 0, "disagree": 0, "too_close_to_tell": 1}, "mean_difference": 0.11, "mean_absolute_difference_as_percent_of_the_mean_size": 314.3, "mean_absolute_difference_in_changes_between_members_as_percent_of_their_mean_size": null}, "RPBE against r²SCAN+rVV10": {"on_each_member's_sign": {"agree": 1, "disagree": 0, "too_close_to_tell": 1}, "on_each_pair's_order": {"agree": 0, "disagree": 0, "too_close_to_tell": 1}, "mean_difference": -0.255, "mean_absolute_difference_as_percent_of_the_mean_size": 728.6, "mean_absolute_difference_in_changes_between_members_as_percent_of_their_mean_size": null}, "ωB97M-V on a cluster against r²SCAN+rVV10": {"on_each_member's_sign": {"agree": 0, "disagree": 0, "too_close_to_tell": 2}, "on_each_pair's_order": {"agree": 0, "disagree": 0, "too_close_to_tell": 1}, "mean_difference": 0.07, "mean_absolute_difference_as_percent_of_the_mean_size": 200.0, "mean_absolute_difference_in_changes_between_members_as_percent_of_their_mean_size": null}}}]}